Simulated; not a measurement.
{"series": "Binding of C₃H₆NO₂⁻, to give M(II) with 1 × β-alaninate, at a net charge of +1", "what_changes": "the element M", "about": "These values are gathered from the members' own records, and the series may have further members that aren't given here. A pair of members is compared in the methods that have both. The methods disagree on it if two put it in opposite orders, each by more than any stated margin, and it's otherwise too close to tell if one is within that margin. Signs are counted likewise. A percentage is null where the mean size is within the margin. Agreement between methods doesn't show that they're right.", "quantities": [{"quantity": "log₁₀ K of binding, with 12 outer waters", "methods_and_checks": ["Single points in def2-TZVPD and SMD water, with any CCSD(T) in a local approximation (DLPNO) and near its basis limit, on B3LYP-D4's structures and vibrations of the lowest forms that a learned potential proposed, at 25 °C. Any CCSD(T) has ωB97M-V's outer waters. All methods share their arrangements, which scatter by about 6 kJ/mol a solute, so small differences between members may be chance. Against 553 binding constants that were measured, or follow from measured constants, ωB97M-V's values with 12 outer waters were 2.5 powers of ten off on average (50% of their mean size), with a mean error of +1.8. The other methods' average misses were: PBE0-D3(BJ) 3.3, r²SCAN-D4 2.9, CCSD(T) 2.5 (on 131). Between like-charged cases that differ only in the ion or the ligand, the 2741 changes were off by 67% of their measured mean size, and 92% of the 1754 of a power of ten or more had the right sign. Within one oxidation state, the 2708 changes were off by 67% of their measured mean size, and 92% of the 1736 of a power of ten or more had the right sign. The check of ωB97M-V, whose marks were 2 powers of ten, 50% and 85%, was missed."], "members": [{"member": "Co", "note": "[Co(H₂O)₆]²⁺ + C₃H₆NO₂⁻ ⇌ [Co(C₃H₆NO₂)(H₂O)₄]⁺ + 2 H₂O.", "ωB97M-V": 7.4, "PBE0-D3(BJ)": 8.7, "r²SCAN-D4": 8.0}, {"member": "Cu", "note": "[Cu(H₂O)₆]²⁺ + C₃H₆NO₂⁻ ⇌ [Cu(C₃H₆NO₂)(H₂O)₄]⁺ + 2 H₂O.", "ωB97M-V": 10.8, "PBE0-D3(BJ)": 11.5, "r²SCAN-D4": 11.5}, {"member": "Zn", "note": "[Zn(H₂O)₆]²⁺ + C₃H₆NO₂⁻ ⇌ [Zn(C₃H₆NO₂)(H₂O)₄]⁺ + 2 H₂O.", "ωB97M-V": 5.9, "PBE0-D3(BJ)": 7.0, "r²SCAN-D4": 5.4, "CCSD(T)": 6.9}], "agreement": {"margin": 0.5, "all methods": {"on_each_member's_sign": {"agree": 3, "disagree": 0}, "on_each_pair's_order": {"agree": 3, "disagree": 0}}, "PBE0-D3(BJ) against ωB97M-V": {"on_each_member's_sign": {"agree": 3, "disagree": 0}, "on_each_pair's_order": {"agree": 3, "disagree": 0}, "mean_difference": 1.03, "mean_absolute_difference_as_percent_of_the_mean_size": 12.9, "mean_absolute_difference_in_changes_between_members_as_percent_of_their_mean_size": 12.2}, "r²SCAN-D4 against ωB97M-V": {"on_each_member's_sign": {"agree": 3, "disagree": 0}, "on_each_pair's_order": {"agree": 3, "disagree": 0}, "mean_difference": 0.267, "mean_absolute_difference_as_percent_of_the_mean_size": 7.5, "mean_absolute_difference_in_changes_between_members_as_percent_of_their_mean_size": 24.5}}}, {"quantity": "log₁₀ K of binding, with no outer waters", "methods_and_checks": ["Single points in def2-TZVPD and SMD water, with any CCSD(T) in a local approximation (DLPNO) and near its basis limit, on B3LYP-D4's structures and vibrations of the lowest forms that a learned potential proposed, at 25 °C. Each species' form was chosen by ωB97M-V, allowing for outer waters, and so needn't be its lowest without them, or in another method. Against 553 binding constants that were measured, or follow from measured constants, ωB97M-V's values with no outer waters were 9.3 powers of ten off on average (185% of their mean size), with a mean error of +9.3. The other methods' average misses were: PBE0-D3(BJ) 10.0, r²SCAN-D4 10.1, LC-ωPBE-D3(BJ) 10.4, CCSD(T) 9.1 (on 188). Between like-charged cases that differ only in the ion or the ligand, the 2741 changes were off by 121% of their measured mean size, and 93% of the 1754 of a power of ten or more had the right sign. Within one oxidation state, the 2708 changes were off by 120% of their measured mean size, and 93% of the 1736 of a power of ten or more had the right sign. The check of ωB97M-V, whose marks were 2 powers of ten, 50% and 85%, was missed."], "members": [{"member": "Co", "note": "[Co(H₂O)₆]²⁺ + C₃H₆NO₂⁻ ⇌ [Co(C₃H₆NO₂)(H₂O)₄]⁺ + 2 H₂O.", "ωB97M-V": 12.7, "PBE0-D3(BJ)": 13.4, "r²SCAN-D4": 13.2, "LC-ωPBE-D3(BJ)": 14.4}, {"member": "Cu", "note": "[Cu(H₂O)₆]²⁺ + C₃H₆NO₂⁻ ⇌ [Cu(C₃H₆NO₂)(H₂O)₄]⁺ + 2 H₂O.", "ωB97M-V": 18.7, "PBE0-D3(BJ)": 20.0, "r²SCAN-D4": 20.7, "LC-ωPBE-D3(BJ)": 21.3}, {"member": "Zn", "note": "[Zn(H₂O)₆]²⁺ + C₃H₆NO₂⁻ ⇌ [Zn(C₃H₆NO₂)(H₂O)₄]⁺ + 2 H₂O.", "ωB97M-V": 12.6, "PBE0-D3(BJ)": 13.2, "r²SCAN-D4": 12.5, "LC-ωPBE-D3(BJ)": 14.0, "CCSD(T)": 13.5}], "agreement": {"margin": 0.5, "all methods": {"on_each_member's_sign": {"agree": 3, "disagree": 0}, "on_each_pair's_order": {"agree": 2, "disagree": 0, "too_close_to_tell": 1}}, "PBE0-D3(BJ) against ωB97M-V": {"on_each_member's_sign": {"agree": 3, "disagree": 0}, "on_each_pair's_order": {"agree": 2, "disagree": 0, "too_close_to_tell": 1}, "mean_difference": 0.867, "mean_absolute_difference_as_percent_of_the_mean_size": 5.9, "mean_absolute_difference_in_changes_between_members_as_percent_of_their_mean_size": 11.5}, "r²SCAN-D4 against ωB97M-V": {"on_each_member's_sign": {"agree": 3, "disagree": 0}, "on_each_pair's_order": {"agree": 2, "disagree": 0, "too_close_to_tell": 1}, "mean_difference": 0.8, "mean_absolute_difference_as_percent_of_the_mean_size": 5.9, "mean_absolute_difference_in_changes_between_members_as_percent_of_their_mean_size": 34.4}, "LC-ωPBE-D3(BJ) against ωB97M-V": {"on_each_member's_sign": {"agree": 3, "disagree": 0}, "on_each_pair's_order": {"agree": 2, "disagree": 0, "too_close_to_tell": 1}, "mean_difference": 1.9, "mean_absolute_difference_as_percent_of_the_mean_size": 13.0, "mean_absolute_difference_in_changes_between_members_as_percent_of_their_mean_size": 19.7}}}, {"quantity": "the product's shortest bond from the centre to that ligand, in Å", "methods_and_checks": ["B3LYP-D4 in C-PCM water, with no outer waters. Each species' form was chosen by ωB97M-V, allowing for outer waters, and so needn't be its lowest without them, or in another method."], "members": [{"member": "Co", "note": "In [Co(C₃H₆NO₂)(H₂O)₄]⁺.", "B3LYP-D4": 2.035}, {"member": "Cu", "note": "In [Cu(C₃H₆NO₂)(H₂O)₄]⁺.", "B3LYP-D4": 1.966}, {"member": "Zn", "note": "In [Zn(C₃H₆NO₂)(H₂O)₄]⁺.", "B3LYP-D4": 2.046}]}]}